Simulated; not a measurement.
{"formula": "VPtB", "space_group": "Cmcm", "property": "plasma frequency and Fermi velocity", "method": {"name": "r²SCAN", "program": "The DFT code and BoltzTraP2 26.3.1", "known_error": "In our tests on 28 metals, its plasma frequencies missed the measured ones by 13% in the median and were mostly too high, most of all in the magnets Fe and FeSn, at 1.7 and 2.6 times the measured."}, "notes": ["BoltzTraP2 interpolated the bands from 472 irreducible k-points. The sums over the Fermi surface are at 300 K, without spin–orbit coupling. The plasma frequency is Drude's, unscreened. All electrons are taken to have one mean free path λ, which isn't calculated. Correlations that make electrons heavier are left out."], "structure": {"cell": {"a": 3.122, "b": 14.714, "c": 2.924}, "sites": [["V", "4c", 0, 0.0786, 0.25], ["Pt", "4c", 0, 0.3146, 0.25], ["B", "4c", 0, 0.4693, 0.25]], "relaxed_in": "r²SCAN", "starting_structure": "a calculated one, made by putting other elements into a structure from the Materials Project or the Crystallography Open Database and relaxing it with the learned potential PET-OMat"}, "values": {"plasma_frequency_eV": 5.06, "rms_fermi_velocity_1e5_m_per_s": 4.33, "resistivity_times_mean_free_path_1e-16_ohm_m2": 9.2, "lowest_plasma_frequency_eV": 2.95, "highest_plasma_frequency_eV": 6.24, "resistivity_times_mean_free_path_along_best_axis_1e-16_ohm_m2": 6.47, "resistivity_times_mean_free_path_along_worst_axis_1e-16_ohm_m2": 26.3}, "ground_state": {"method": "r²SCAN", "program": "dft", "energy_above_hull_meV_per_atom": 38, "magnetic_order": "none"}, "notes_on_the_results": {"notes": ["The plasma frequency is 6.24 eV along a, 5.38 along c and 2.95 along b, with a root mean square of 5.06. On their own k-mesh, these sums have 0.58 states per eV and atom at the Fermi level.", "The resistivity times λ is 6.47 × 10⁻¹⁶ Ω m² along a, 7.49 along c and 26.3 along b, with a harmonic mean of 9.20."]}, "run_times": {"this_property": ["r²SCAN single point with band energies, 3 runs (6 atoms, 640 k-points): from 15 s (bands at 320 k-points) to 21 s (bands at 472 k-points) on 4 vCPUs (AMD EPYC), summing to 52 s.", "BoltzTraP2, band interpolation and Boltzmann transport, 2 runs (6 atoms, 6 bands): 6 s (194 irreducible k-points) and 10 s (472 irreducible k-points) on 4 vCPUs (Intel Xeon).", "Together these used 4.5 vCPU-minutes."]}}